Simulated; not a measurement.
{"formula": "LiCl·H2O", "space_group": "Cmcm", "property": "point defect", "of": {"defect": "Cl vacancy"}, "method": {"name": "DD-RSH-CAM supercell at one k-point, with the atoms held where r²SCAN left them after a search in PBEsol, and corrected for its size", "program": "VASP 6.6.1, with our DFT code for the band gap and the permittivities, and pydefect 0.10.1 for the correction", "known_error": "Seven anion vacancies' levels were 0.2 eV from measured ones on average."}, "notes": ["Charges from +1 to −1 were calculated, in a supercell of 80 atoms whose images lie 10.7 Å apart. There, at one mean-value k-point, away from Γ, VASP relaxed eight defect structures with PBEsol, and then, with r²SCAN, the best at each charge that the defect held. A relaxation stops, often at its first step in the second functional, once it is predicted to gain under 4 meV more in the first or 8 meV in the second, and that gain is counted. One that runs out of steps may have up to 50 meV left. The size correction (after Kumagai and Oba) uses a static permittivity of 8.6 to 9.5 by axis.", "Only the nearest neighbours are listed, so longer bonds may be left out.", "In our tests on nine oxides of Zn, Cd or main-group metals, DD-RSH-CAM's gap was always wider than the measured one, by 0.7 eV on average. So this gap may be too wide, and levels may lie nearer one edge or both than is given.", "The remaining notes are on the crystal's structure and ground state.", "The gap in r²SCAN is typically 20 to 30% too narrow, by our tests."], "caution": "Some of these results are doubtful; see the notes after them.", "values": {"host_band_gap_eV": 9.24, "stable_charges": [1, -1], "transition_levels": [{"charges": "+1/-1", "above_valence_band_eV": 6.14, "below_conduction_band_eV": 3.11}]}, "structure": {"cell": {"a": 7.592, "b": 7.681, "c": 7.591}, "sites": [["Li", "4a", 0, 0, 0], ["Li", "4c", 0, 0.3197, 0.25], ["O", "8f", 0, 0.2652, 0.507], ["H", "16h", 0.1004, 0.3147, 0.5705], ["Cl", "8g", 0.2389, 0.0248, 0.25]], "relaxed_in": "r²SCAN", "starting_structure": "a measured one from the Crystallography Open Database"}, "ground_state": {"method": "r²SCAN", "program": "our DFT code", "energy_above_hull_meV_per_atom": 0, "magnetic_order": "none"}, "notes_on_the_results": {"notes": ["VASP then ran DD-RSH-CAM on three of the defect's structures and on the perfect cell, with the atoms held. Those are the states that were stable in r²SCAN or might become so, and the hybrid hasn't tested any other charge. The valence-band top is the perfect cell's highest level, moved by r²SCAN's step from its k-point to the true top, and the gap of 9.2 eV is DD-RSH-CAM's by our DFT code. DD-RSH-CAM's share of exact exchange falls from 100% at short range to 39% at long range, which is the inverse of the crystal's electronic permittivity, and is half way between at 0.4 Å.", "As the Fermi level rises through the gap, the defect's charge goes from +1 to −1. (+1/−1) lies 6.14 eV above the valence-band top and 3.11 eV below the conduction-band bottom. It takes more than one electron at once (negative U), and there the charge 0 lies 0.98 eV higher.", "Counting from the valence-band top, the study from r²SCAN's energies, in HSE06's gap of 6.9 eV, has (+1/−1) at 4.43 eV. That puts (+1/−1) 2.51 eV below HSE06's conduction-band bottom.", "At a charge of +1, its 2 nearest H (at first 2.21 Å away) move about 0.15 Å outwards, and its 3 nearest Li (at first 2.53 to 2.63 Å away) move about 0.35 Å outwards. At a charge of −1, one H atom nearby moves 2.6 Å, into the empty site, and then has 1 H at 1.25 Å and 1 Li at 1.93 Å, while 2 other H atoms move 1.5 to 1.7 Å towards the site.", "At a charge of −1, DD-RSH-CAM leaves a force of 1.1 eV/Å, net of any in the perfect cell, on an atom, so that state might gain up to some tenths of an eV by relaxing."]}, "run_times": {"this_property": ["Our DFT code, r²SCAN DFPT permittivity and Born charges with their ground state (20 atoms, 36 k-points, further k-points of its own for the field's response): 9 s on 16 vCPUs (AMD EPYC).", "Our DFT code, RPA@r²SCAN dielectric matrix at one q-point with its ground state (20 atoms, 2 k-points, 923 empty bands, 150 eV screening cutoff): 11 s on 16 vCPUs (AMD EPYC).", "Our DFT code, DD-RSH-CAM single point (20 atoms, 32 k-points): 25 s on 16 vCPUs (AMD EPYC).", "Our DFT code, DD-RSH-CAM's screened stand-in single point with band energies (20 atoms, 32 k-points, bands at 1 k-point): 33 s on 16 vCPUs (AMD EPYC).", "Our DFT code, r²SCAN single point (20 atoms, 36 k-points): 7 s on 4 vCPUs (AMD EPYC).", "Our DFT code, HSE06 single point with band energies (20 atoms, 32 k-points, bands at 1 k-point): 22 s on 16 vCPUs (AMD EPYC).", "Our DFT code, r²SCAN single point with band energies (20 atoms, 108 k-points, bands at 4 k-points): 10 s on 4 vCPUs (AMD EPYC).", "Our DFT code, r²SCAN DFPT Γ-point phonons, permittivity and Born charges with their ground state (20 atoms, 36 k-points, further k-points of its own for the field's response): 22 s on 16 vCPUs (AMD EPYC).", "pydefect, finite-size charge corrections, 9 runs: 2 to 3 s each on 4 vCPUs, summing to 21 s.", "Its runs, timed or not, include those on the perfect crystal, and the semilocal search for the defect's structures."]}}